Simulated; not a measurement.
{"formula": "Sr3Ge2As4", "space_group": "C2/c", "property": "Bader charges", "method": {"name": "r²SCAN+rVV10, with Bader's analysis of the density", "program": "our DFT code", "known_error": "In our tests on over 100 crystals, our DFT code's and VASP's mean charges of an element differed by 0.01 e in the median, and by about 0.3 e at most, in perchlorates, where our DFT code's match a calculation with all the electrons."}, "notes": ["Sites are numbered by element in the order of the structure's list, and are given only where an element's atoms differ by 0.05 e or more.", "A Bader charge is not an oxidation state: in a salt it's usually smaller, and in an alloy it also counts how the atoms share the space.", "Our own script averages the atoms' charges, and gives any maximum of the density on a bond between two like atoms of a non-metal or metalloid to those atoms."], "caution": "The crystal's structure or ground state is in some doubt; see the notes after the results.", "structure": {"cell": {"a": 9.316, "b": 16.998, "c": 7.413, "beta": 122.3}, "sites": [["Sr", "4e", 0, 0.0601, 0.25], ["Sr", "4e", 0, 0.5652, 0.25], ["Sr", "4e", 0, 0.815, 0.25], ["Ge", "8f", 0.1551, 0.3231, 0.3445], ["As", "8f", 0.2459, 0.196, 0.2728], ["As", "8f", 0.2495, 0.4377, 0.2499]], "relaxed_in": "r²SCAN+rVV10", "starting_structure": "a guess, made by putting other elements into another crystal's structure, and relaxing or resizing it with learned potentials"}, "values": {"mean_charges_e": {"Sr": 1.45, "Ge": 0.38, "As": -1.27}, "charges_of_unlike_sites_e": {"As1": -1.13, "As2": -1.42}, "mean_basin_volumes_Å3": {"Sr": 20.3, "Ge": 19.1, "As": 37.2}}, "ground_state": {"method": "r²SCAN+rVV10", "program": "our DFT code", "energy_above_hull_meV_per_atom": 11, "magnetic_order": "none"}, "notes_on_the_results": {"notes": ["The remaining notes are on the crystal's structure and ground state.", "The crystal lies 11 meV per atom above another structure of this formula, a measured one (COD 1528462) in space group P2_1/c.", "At its size, the gap in r²SCAN+rVV10 is typically 20 to 40% too narrow, by our tests, and can be under half the real one."]}, "run_times": {"this_property": ["Our DFT code, r²SCAN+rVV10 single point with Bader charges (18 atoms, 90 k-points): 26 s on 16 vCPUs (AMD EPYC)."]}}